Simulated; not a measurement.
{"series": "Mo adatoms on metals' bcc (110) faces", "what_changes": "the substrate's metal", "about": "These values are gathered from the members' own records, and the series may have further members that aren't given here. A pair of members is compared in the methods that have both. The methods disagree on it if two put it in opposite orders, each by more than any stated margin, and it's otherwise too close to tell if one is within that margin. Signs are counted likewise. A percentage is null where the mean size is within the margin. Agreement between methods doesn't show that they're right.", "quantities": [{"quantity": "barrier for hopping, in the easiest direction, in eV", "methods_and_checks": ["Plane-wave PAW in the DFT code. Sites and paths were searched on a learned potential that was corrected to each member's first method, and were converged in every semilocal one, while any hybrid's values are single points. A barrier for hopping is the highest saddle on the lowest route that was found from the adatom's lowest site to a copy of it, less that site's energy. On flat faces, mostly of metals, r²SCAN+rVV10's barriers have a median error of 26% against 87 measurements, which misses our mark of 20%."], "members": [{"member": "V(110)", "note": "Its own record lists a doubt.", "PBEsol": 0.238, "r²SCAN+rVV10": 0.31, "RPBE": 0.238}, {"member": "Fe(110)", "note": "Its own record lists a doubt.", "RPBE": 0.201, "r²SCAN+rVV10": 0.238}, {"member": "Nb(110)", "r²SCAN+rVV10": 0.43, "PBEsol": 0.441, "RPBE": 0.4}, {"member": "Mo(110)", "r²SCAN+rVV10": 0.585, "PBEsol": 0.595, "RPBE": 0.559}, {"member": "Ta(110)", "r²SCAN+rVV10": 0.618, "PBEsol": 0.62, "RPBE": 0.611}, {"member": "W(110)", "r²SCAN+rVV10": 0.815, "PBEsol": 0.813, "RPBE": 0.777}], "agreement": {"margin": 0.02, "RPBE against r²SCAN+rVV10": {"on_each_member's_sign": {"agree": 6, "disagree": 0}, "on_each_pair's_order": {"agree": 15, "disagree": 0}, "mean_difference": -0.035, "mean_absolute_difference_as_percent_of_the_mean_size": 7.0, "mean_absolute_difference_in_changes_between_members_as_percent_of_their_mean_size": 9.3}, "PBEsol against r²SCAN+rVV10": {"on_each_member's_sign": {"agree": 5, "disagree": 0}, "on_each_pair's_order": {"agree": 10, "disagree": 0}, "mean_difference": -0.0102, "mean_absolute_difference_as_percent_of_the_mean_size": 3.5, "mean_absolute_difference_in_changes_between_members_as_percent_of_their_mean_size": 14.9}}}, {"quantity": "adsorption energy, in eV", "methods_and_checks": ["Plane-wave PAW in the DFT code. Sites and paths were searched on a learned potential that was corrected to each member's first method, and were converged in every semilocal one, while any hybrid's values are single points. An adsorption energy is from the clean slab and the free atom, and is negative where the atom binds. Against 26 measured adsorption energies of metal atoms, nearly all on metals, r²SCAN+rVV10's median error is 26% (0.53 eV; always guessing the measured median gives 15%), and it binds too strongly in 21. That misses our mark of 10%."], "members": [{"member": "V(110)", "note": "Its own record lists a doubt.", "PBEsol": -5.896, "r²SCAN+rVV10": -4.571, "RPBE": -4.674}, {"member": "Fe(110)", "note": "Its own record lists a doubt.", "RPBE": -4.561, "r²SCAN+rVV10": -4.494}, {"member": "Nb(110)", "r²SCAN+rVV10": -4.362, "PBEsol": -5.394, "RPBE": -4.254}, {"member": "Mo(110)", "r²SCAN+rVV10": -4.819, "PBEsol": -5.888, "RPBE": -4.673}, {"member": "Ta(110)", "r²SCAN+rVV10": -4.874, "PBEsol": -5.882, "RPBE": -4.724}, {"member": "W(110)", "r²SCAN+rVV10": -5.324, "PBEsol": -6.302, "RPBE": -5.134}], "agreement": {"margin": 0.02, "all methods": {"on_each_member's_sign": {"agree": 6, "disagree": 0}, "on_each_pair's_order": {"agree": 12, "disagree": 0, "too_close_to_tell": 3}}, "RPBE against r²SCAN+rVV10": {"on_each_member's_sign": {"agree": 6, "disagree": 0}, "on_each_pair's_order": {"agree": 14, "disagree": 0, "too_close_to_tell": 1}, "mean_difference": 0.0707, "mean_absolute_difference_as_percent_of_the_mean_size": 2.7, "mean_absolute_difference_in_changes_between_members_as_percent_of_their_mean_size": 34.8}, "PBEsol against r²SCAN+rVV10": {"on_each_member's_sign": {"agree": 5, "disagree": 0}, "on_each_pair's_order": {"agree": 7, "disagree": 0, "too_close_to_tell": 3}, "mean_difference": -1.08, "mean_absolute_difference_as_percent_of_the_mean_size": 22.6, "mean_absolute_difference_in_changes_between_members_as_percent_of_their_mean_size": 33.9}}}]}